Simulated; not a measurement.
{"formula": "AgCdInS3", "space_group": "Cm", "property": "core-level binding energy in X-ray photoemission", "of": {"line": "In 3d5/2"}, "method": {"name": "HSE06 without the valence electrons' spin–orbit coupling, with a core electron taken out of one atom in a supercell of 36 atoms, and the valence electrons relaxed (ΔSCF)", "program": "dft", "known_error": "In our tests without moments, this calculation in HSE06 put 15 measured lines of elements past Ti too low by 0.4 to 2.8 eV, so only differences between one element's crystals should be set against measurements."}, "notes": ["The hole leaves the supercell charged. The DFT code adds 0.33 eV for its periodic images, with the electrons' permittivity of 6.3 to 6.4 that it gives in r²SCAN.", "Counted from the valence band's top, an energy tells as much of that top as of the atom's charge, and a spectrum that is counted from the Fermi level would lie higher.", "The energies are the calculation's own, with no measured line to set their scale. In the supercell, the DFT code's search for a lower state of the electrons was off. Satellites, vibrations and surfaces are left out.", "The remaining notes are on the crystal's structure and ground state.", "r²SCAN+rVV10 puts Cu's and Ag's filled d levels too high, so such a compound's gap is typically 0.6 to 1.1 eV too narrow, and can close."], "values": {"binding_energy_from_the_valence_band_top_eV": 441.67, "counted_from": "the valence band's top"}, "structure": {"cell": {"a": 13.647, "b": 4.076, "c": 5.87, "beta": 115.59}, "sites": [["Ag", "2a", 0, 0, 0], ["Cd", "2a", 0.3358, 0, 0.3373], ["In", "2a", 0.6627, 0, 0.6511], ["S", "2a", 0.167, 0, 0.9073], ["S", "2a", 0.5004, 0, 0.2547], ["S", "2a", 0.829, 0, 0.5848]], "relaxed_in": "r²SCAN+rVV10", "starting_structure": "a calculated one, made by putting other elements into a structure from the Materials Project or the Crystallography Open Database and relaxing it with the learned potential PET-OMat"}, "ground_state": {"method": "r²SCAN+rVV10", "program": "dft", "energy_above_hull_meV_per_atom": 20, "magnetic_order": "none"}, "notes_on_the_results": {"notes": ["The same calculation in plain r²SCAN gives 444.45 eV. Part of that difference is the core's own, and alike in all of the element's crystals."]}, "run_times": {"this_property": ["HSE06 single point (6 atoms, 60 k-points): 18 s on 16 vCPUs (AMD EPYC).", "r²SCAN DFPT permittivity and Born charges with their ground state (6 atoms, 243 k-points, further k-points of its own for the field's response): 45 s on 16 vCPUs (AMD EPYC).", "pydefect, image-charge correction: 2 s on 4 vCPUs (AMD EPYC).", "HSE06 ΔSCF core-level binding energy from a ground state and a spin-polarised core-hole run (36 atoms, 9 k-points): 24 min on 16 vCPUs (AMD EPYC).", "r²SCAN+rVV10 single point (6 atoms, 54 k-points): 8 s on 4 vCPUs (AMD EPYC).", "r²SCAN single point (6 atoms, 54 k-points): 9 s on 4 vCPUs (AMD EPYC).", "r²SCAN ΔSCF core-level binding energy from a ground state and a spin-polarised core-hole run (36 atoms, 9 k-points): 50 s on 16 vCPUs (AMD EPYC).", "Together these used 7.0 vCPU-hours."]}}